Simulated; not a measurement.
{"formula": "Ag2MnI4", "space_group": "P-42m", "property": "relaxed structure and formation energy", "method": {"name": "r²SCAN+U+rVV10 (U = 1.7 eV on Mn)", "program": "our DFT code", "known_error": "On oxides and halides with a U in our tests, it missed measured formation enthalpies by 0.03 eV per atom and volumes by 2% on average. Its competing phases and elements may have used any of our builds. Put on one zero, their energies agreed within 0.13 meV per atom in nine of ten, but about one magnetic run in fifty ended in another state."}, "notes": ["A learned potential took the relaxation's first steps, and DFT finished it. No distortion of lower symmetry was looked for, except any that an order of spins or orbitals brings, so the crystal may be unstable against one.", "The values with spin–orbit coupling rest on a further run, with no atom moved and the spins started along c. All the others leave it out. In our tests on six compounds, our DFT code and VASP differed by 0.01 eV per atom on average in the coupling's effect on the formation energy.", "The hull is built from a list of measured and predicted phases of these elements, in the same method. Most of those were relaxed by a learned potential and then loosely by DFT, which in a few left the potential's cell as it was.", "The energies of the metals with a U, and of O₂, F₂ and Cl₂, each have a shift that is fitted to measured formation enthalpies.", "The formation energy is relative to fcc Ag, Mn's fitted energy and solid I₂.", "Its gap is called direct or indirect in the zone of the magnetic cell, which is twice as large as the crystal's primitive cell and folds its bands.", "In our tests on five chlorides and bromides, the gap in r²SCAN with a U was up to 1.5 eV too narrow.", "With spin–orbit coupling a gap in r²SCAN+U+rVV10 is usually too narrow, so it needn't be nearer the real one than the gap without.", "r²SCAN+U+rVV10 can choose the wrong magnetic order, or give one to a crystal that really has none."], "structure": {"cell": {"a": 6.562, "c": 5.815}, "sites": [["Ag", "2e", 0.5, 0, 0], ["Mn", "1a", 0, 0, 0], ["I", "4n", 0.2422, 0.2422, 0.2775]], "relaxed_in": "r²SCAN+U+rVV10 (U = 1.7 eV on Mn)", "before_relaxation": {"source": "a calculated one from the Alexandria database", "space_group": "P-42m", "cell": {"a": 6.594, "c": 6.668}, "sites": [["Ag", "2e", 0.5, 0, 0], ["Mn", "1a", 0, 0, 0], ["I", "4n", 0.2331, 0.2331, 0.2485]]}}, "values": {"formation_energy_eV_per_atom": -0.464, "energy_above_hull_meV_per_atom": 53, "band_gap_eV": 2.7, "gap_is_direct": true, "least_direct_gap_eV": 2.7, "density_g_per_cm3": 5.16, "volume_Å3_per_atom": 35.77, "magnetic_order": "antiferromagnetic", "kind_of_order_is_decided_in_this_method": true, "net_moment_μB_per_formula_unit": 0.0, "formation_energy_with_spin_orbit_eV_per_atom": -0.45, "band_gap_with_spin_orbit_eV": 2.46, "dimensions_of_bonding": 2, "is_polar": false, "nearest_neighbours_Å": {"Mn–I": 2.77, "Ag–I": 2.83}, "neighbours": {"Ag": "4 I at 2.83 Å and 2 Mn at 3.28 Å [AgI₄ tetrahedron]", "Mn": "4 I at 2.77 Å and 4 Ag at 3.28 Å [MnI₄ tetrahedron]", "I": "1 Mn at 2.77 Å and 2 Ag at 2.83 Å"}, "lowest_mixture_of_other_formulas": [{"formula": "AgI", "space_group": "P6_3mc", "share_of_atoms": 0.571, "formation_energy_eV_per_atom": -0.269, "structure_is_from": "the Materials Project"}, {"formula": "MnI2", "space_group": "P-3m1", "share_of_atoms": 0.429, "formation_energy_eV_per_atom": -0.848, "structure_is_from": "the Materials Project"}], "energy_above_that_mixture_meV_per_atom": 53}, "notes_on_the_results": {"notes": ["The lowest orders that were compared lie within 1 meV per magnetic atom of each other, so in this method the crystal would order only below about 10 K, if at all, unless other pairs of spins couple more strongly.", "Through its 4 I, Ag shares edges with 2 Mn, and corners with 4 Ag (Ag–I–Ag 110°). Through its 4 I, Mn shares edges with 4 Ag.", "The strongest bonds, judged by their lengths, form layers, and the shortest contact between those is I–I at 4.10 Å.", "Another structure of this formula, one from OQMD in space group I-42m, lies 17 meV per atom below the crystal. That structure has a formation energy of −0.482 eV per atom and 36.3 Å³ per atom, and is listed with 7 atoms in its primitive cell. On its own mesh of k-points, that structure's gap is 2.4 eV in r²SCAN+U+rVV10 (a full calculation may find another magnetic order, and a gap that differs by about 1 eV).", "Occupations of the d shells' natural orbitals, out of 1 for each spin, with U = 1.7 eV on Mn: Mn, majority 1.00 × 5 and minority 0.08 × 3, 0.05, 0.04."]}, "run_times": {"relaxation_and_ground_state": ["The learned potential PET-OMat, first guess at the structure, which DFT may not use (7 atoms): 6 s on 4 vCPUs (AMD EPYC).", "Our DFT code, r²SCAN+U+rVV10 single point, 13 runs (spin-polarised): from 6 s (7 atoms, 32 k-points, light settings) to 21 s (14 atoms, 48 k-points, light settings) on 4 vCPUs (AMD EPYC), summing to 2.4 min.", "Our DFT code, r²SCAN+U+rVV10 single point, 2 runs (14 atoms, spin-polarised, light settings): 12 s (4×4×4 k-mesh) and 15 s (75 k-points) on 16 vCPUs (Intel Xeon).", "Our DFT code, r²SCAN+U+rVV10 relaxation, 2 runs (7 atoms, 36 k-points, spin-polarised): 8 s (2 steps) and 19 s (8 steps) on 4 vCPUs (AMD EPYC).", "Our DFT code, r²SCAN+U+rVV10 relaxation, 2 runs (spin-polarised, 2 steps): 12 s (14 atoms, 72 k-points) and 16 s (7 atoms, 144 k-points) on 16 vCPUs (Intel Xeon).", "Our DFT code, r²SCAN+U+rVV10 single point with band energies, 3 runs (14 atoms, spin-polarised): from 13 s (18 k-points, bands at 9 k-points) to 32 s (72 k-points, bands at 30 k-points) on 16 vCPUs (Intel Xeon), summing to 68 s.", "Our DFT code, r²SCAN+U+rVV10+SOC single point with band energies, 2 runs (14 atoms, 18 k-points): 31 s (with a search for the band edges over many further k-points) and 33 s (bands at 9 k-points) on 16 vCPUs (Intel Xeon).", "Together these used 62 vCPU-minutes."]}}